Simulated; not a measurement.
{"formula": "ZrRhZn", "space_group": "Cmcm", "property": "optical response and colour of a metal", "method": {"name": "r²SCAN", "program": "dft", "known_error": "In our tests on 21 metals, its reflectance near 633 nm missed the measured one by 4 percentage points in the median, but by 19 to 28 in copper, TiN and AuAl₂, and in an earlier test by 38 in VN."}, "notes": ["The spectrum is that of independent particles, without local fields or spin–orbit coupling. The free electrons' damping isn't calculated, but taken as 0.1 eV. The transitions between bands are smeared by 0.1 eV, and their lifetimes, which would smooth peaks and dips, are left out.", "A reflectance is a flat surface's at normal incidence, and the colour is that of its mirror reflection in daylight. They and ε are means over polarisations. The film is free-standing and has that mean ε, and the sunlight is AM1.5G. The sphere is far smaller than the wavelength, and a value for a range is a mean over photon energy. The dip is the lowest clear local minimum from 390 to 750 nm, and its place is only rough.", "The lowest plasmon is taken as the first energy at which ε₁ rises through zero with an ε₂ under 2, or under 5 if that zero is sharp. The strongest peak of energy loss can lie far higher. Over 8 eV ε₁ often grazes zero, so the plasmon can be many eV wide, and another zero could have counted. Its energy hasn't been tested against measurement."], "values": {"unscreened_plasma_energy_of_free_electrons_eV": 4.8, "least_unscreened_plasma_energy_over_polarisations_eV": 3.66, "polarisation_of_plasmon_and_onset": "along a", "lowest_plasmon_eV": 14.35, "interband_onset_eV": null, "reflectance_percent": {"450 nm": 45, "550 nm": 44, "633 nm": 49, "650 nm": 51}, "permittivity_at_633_nm": {"ε1": -0.34, "ε2": 15}, "dip_in_reflectance": {"wavelength_nm": 500, "reflectance_percent": 42}, "interband_ε2": {"0.5 eV": 40, "0.75 eV": 32, "1 eV": 28, "1.25 eV": 23, "1.5 eV": 19, "2 eV": 14, "3 eV": 18, "5 eV": 11}, "plasmonic_quality_−ε1/ε2_at_633_nm": 0.02, "colour_CIELAB": {"L*": 73, "a*": 5, "b*": 0, "C*": 5}, "sunlight_absorbed_by_an_opaque_piece_percent": 44, "daylight_through_a_10_nm_film_percent": 31, "width_of_hyperbolic_range_eV": 0.0, "absorption_of_a_small_sphere_in_water_um2_per_um3": {"400 to 700 nm": 14, "700 to 1350 nm": 6.2}, "mean_interband_ε2_from_800_to_2500_nm": 28}, "structure": {"cell": {"a": 4.224, "b": 9.14, "c": 5.219}, "sites": [["Zr", "4c", 0, 0.2897, 0.25], ["Rh", "4c", 0, 0.5992, 0.25], ["Zn", "4a", 0, 0, 0]], "relaxed_in": "r²SCAN", "starting_structure": "a calculated one, made by putting other elements into a structure from the Materials Project or the Crystallography Open Database and relaxing it with the learned potential PET-OMat"}, "ground_state": {"method": "r²SCAN", "program": "dft", "energy_above_hull_meV_per_atom": 0, "magnetic_order": "none"}, "notes_on_the_results": {"notes": ["The free electrons' plasma energy is 4.80 eV (5.8 along a, 3.7 along b and 4.7 along c). The plasmon is given for light polarised along a, where the crystal conducts best. That polarisation's ε₁ first rises through zero at 1.96 eV, but with an ε₂ of 10 that is too damped to count as a plasmon. The lowest zero that is sharp, or has little loss, is the plasmon at 14.35 eV.", "Up to 8 eV, the mean ε₂ of the transitions between bands has a local peak of 18 at 3.0 eV. For light polarised along a, the ε₂ of the transitions between bands is already over 1 at 0.3 eV, the lowest energy that is looked at, so no onset is given. A clear window, in which it stays under 1 just above the plasmon, is looked for only where the plasmon lies under 5 eV.", "At 633 nm, by axis, ε is 0.05 + 10i along a, 0.42 + 19i along b and −1.5 + 16i along c. Depending on the polarisation, it reflects 42% along a, 53% along b and 52% along c, a contrast of 10 points by the unrounded values.", "The absorption of a small sphere of it in water has no strong, clear peak between 0.5 and 5 eV, but rises to 49 μm² per μm³ by 5 eV. The sphere's plasmon needs ε₁ near −3.5 and a small ε₂.", "From 3.33 eV to 4.27 eV, ε₁ is negative for one polarisation and positive for another, and that is the widest of several such stretches. But to count as hyperbolic it has to be larger in size than ε₂ in both, and no such range is 0.05 eV wide. Within that stretch it comes nearest at 3.63 eV, where ε is −2.0 + 15i along a, −2.4 + 15i along b and 2.1 + 13i along c."]}, "run_times": {"this_property": ["r²SCAN single point with independent-particle optics (6 atoms, 560 k-points, 51 empty bands): 14 min on 4 vCPUs (AMD EPYC)."]}}